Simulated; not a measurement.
{"material": "amorphous In₆₂Sn₂₄W₁₄ oxide", "family": "amorphous oxide semiconductors", "design": {"base": "In", "second": "Sn", "second_percent": 24, "third": "W", "third_percent": 14, "fourth": null, "fourth_percent": 0}, "nominal_atomic_percent": {"In": 21.91, "O": 64.66, "Sn": 8.48, "W": 4.95}, "method": "One cell of this glass, which learned potentials quenched from the melt and DFT then relaxed. One cell's values scatter about the glass's. Springs kept the hot anions from pairing. So fast a quench leaves more disorder than a real glass has, and the composition may really crystallise or unmix. VASP then calculated the cells in r²SCAN+rVV10 at one k-point, without spin. A cell counts as relaxed if no force is over 0.15 eV/Å. A learned potential proposes how the ions follow a strain or a field, and directions in which it slides are pinned. That can leave one cell's modulus a fifth too high. The moduli are Voigt's averages, an upper bound. Neighbours are counted within 1.32 times the cation's usual distance to its three nearest anions, and their means are over the cations. The mean bond length averages each kind of bond's median. The formation energy is from the elements' crystals and molecules, whose runs had their own cutoff and k-meshes, with no correction. The electrons' responses are plain r²SCAN's. ε∞ is from our DFT code, by perturbation theory on a 3×3×3 mesh, with the cells as VASP had relaxed them. The ions' part of κ is VASP's, with Born charges from a finite field at one k-point. The spectrum is VASP's, of independent electrons on a 3×3×3 mesh, with the empty bands raised by HSE06's shift. Tauc's line is fitted where α is 30,000 to 200,000 per cm, and no gap is given where it ends well below the cells' lowest transitions. The index is at 633 nm, from our DFT code's ε∞, with that spectrum's dispersion.", "check_against_measurements": {"summary": "Against measurements on dense films and bulk glasses of oxides and oxynitrides, this method's mean error, and its root-mean-square error in a change, were: density 1% low and 5% (45 cases); Young's modulus 18% low and 21% (29 cases); index 1% high and 3% (34 cases); dielectric constant κ 3% low and 37% (76 cases); Tauc gap 13% low and 23% (31 cases, and 1 with no value). Over amorphous materials of all sorts, they were 1% high and 2% for 50 bond lengths, and 1% high and 13% for 53 coordination numbers. No formation energy or thermal conductivity was compared. Those cases had ε∞ from VASP's finite field at one k-point, so the index and κ with our DFT code's ε∞ haven't been compared with measurements.", "properties": {"density": {"bar": "met", "least_change_taken_as_resolved": "12%"}, "Young's modulus": {"bar": "missed, with an error in a change of 21% (23% among films), against a bar of 11% and 64% for predicting no change", "least_change_taken_as_resolved": "26%"}, "refractive index": {"bar": "missed, with an error in a change of 4.1% among films, against a bar of 3.5% and 19% for predicting no change", "least_change_taken_as_resolved": "7%"}, "dielectric constant κ": {"bar": "missed, with an error in a change of 37% (45% among films), against a bar of 15% and 90% for predicting no change", "least_change_taken_as_resolved": "57%"}, "mean bond length": {"bar": "missed, with an error in a change of 2.7% among films, against a bar of 2% and 22% for predicting no change", "least_change_taken_as_resolved": "4%"}, "mean coordination number": {"bar": "missed, with an error in a change of 13% (15% among films), against a bar of 10% and 69% for predicting no change", "least_change_taken_as_resolved": "17%"}}}, "atoms_in_the_cell": {"In": 22, "O": 66, "Sn": 9, "W": 5}, "density_g_per_cm3": 7.166, "youngs_modulus_gpa": 120.196, "mean_coordination": 5.861, "mean_bond_length_angstrom": 2.115, "formation_energy_ev_per_atom": -1.885, "static_dielectric_constant": 20.115, "refractive_index": 2.198, "tauc_gap_ev": 3.09, "bulk_modulus_gpa": 123.468, "shear_modulus_gpa": 44.925, "electronic_dielectric_constant": 4.588, "hse06_gap_between_levels_at_gamma_ev": 2.751, "failures": [], "structure_from_the_learned_potential": {"cubic_cell_side_angstrom": 10.912, "positions_angstrom": {"In": [[4.411, 6.28, 9.003], [2.489, 0.166, 9.276], [10.483, 1.777, 9.979], [1.723, 7.713, 7.851], [7.476, 3.497, 7.18], [0.453, 4.721, 3.23], [7.478, 10.862, 8.78], [7.482, 0.797, 5.511], [10.399, 10.088, 7.272], [5.512, 2.893, 3.206], [7.824, 9.232, 3.022], [10.503, 7.344, 5.193], [8.17, 4.361, 0.826], [9.861, 7.207, 2.056], [2.069, 10.545, 5.485], [4.922, 5.537, 1.308], [8.458, 4.36, 4.158], [1.459, 5.691, 0.076], [2.61, 7.662, 3.569], [10.233, 8.946, 10.346], [2.167, 3.237, 8.446], [5.427, 0.008, 0.61]], "O": [[9.322, 3.072, 8.514], [1.249, 4.094, 1.425], [4.067, 1.921, 0.213], [6.067, 4.961, 3.114], [8.597, 8.587, 1.067], [5.182, 0.997, 2.421], [3.233, 9.524, 2.233], [10.41, 2.732, 3.621], [3.683, 0.79, 4.805], [0.747, 6.827, 3.303], [3.028, 2.891, 6.478], [6.387, 1.486, 10.071], [6.156, 3.725, 0.489], [4.614, 7.064, 3.728], [6.425, 1.38, 7.379], [7.06, 6.164, 0.926], [7.678, 3.005, 2.74], [1.997, 6.401, 5.555], [0.878, 9.45, 8.818], [10.399, 0.144, 1.878], [0.752, 4.121, 9.698], [3.78, 7.828, 7.658], [10.134, 5.252, 4.974], [8.596, 5.436, 7.55], [6.975, 4.92, 5.528], [3.813, 10.031, 10.409], [9.271, 2.486, 0.641], [9.519, 10.831, 9.632], [6.038, 10.092, 5.123], [8.758, 2.723, 5.678], [0.378, 0.77, 5.873], [3.961, 2.055, 8.677], [3.643, 10.668, 7.25], [1.626, 3.791, 4.694], [2.911, 6.688, 1.575], [9.21, 8.209, 6.589], [7.342, 7.184, 3.792], [9.618, 8.484, 3.663], [2.965, 5.157, 7.729], [1.075, 1.435, 8.517], [3.566, 9.047, 4.93], [5.957, 3.852, 8.55], [8.189, 0.338, 3.577], [9.414, 5.178, 2.344], [6.445, 6.661, 8.973], [9.342, 5.202, 10.156], [6.71, 9.778, 10.429], [1.139, 9.791, 3.6], [5.897, 2.308, 5.154], [4.963, 7.407, 0.075], [0.146, 6.361, 8.203], [3.966, 4.547, 10.29], [8.69, 0.182, 7.056], [5.921, 9.419, 2.26], [1.291, 9.414, 0.667], [6.024, 7.238, 6.173], [0.905, 8.842, 6.199], [1.422, 1.217, 0.291], [0.018, 7.147, 0.314], [4.313, 4.975, 5.202], [3.87, 3.825, 2.297], [0.501, 3.943, 7.096], [2.505, 7.123, 9.831], [6.552, 9.228, 7.737], [8.605, 8.044, 9.325], [2.138, 1.202, 2.719]], "Sn": [[7.061, 7.801, 10.688], [9.164, 1.66, 2.462], [2.589, 2.617, 1.346], [10.839, 2.689, 5.655], [7.68, 7.459, 7.59], [4.932, 9.042, 6.588], [3.203, 8.372, 0.435], [4.535, 1.569, 6.569], [4.676, 10.338, 3.598]], "W": [[2.734, 4.773, 5.895], [1.242, 10.658, 2.045], [5.275, 2.94, 9.976], [10.068, 4.866, 8.572], [6.025, 6.262, 4.503]]}}, "structure_relaxed_by_dft": {"cubic_cell_side_angstrom": 10.888, "positions_angstrom": {"In": [[4.409, 6.259, 8.984], [2.464, 0.134, 9.23], [10.456, 1.784, 9.946], [1.73, 7.696, 7.819], [7.455, 3.483, 7.172], [0.44, 4.711, 3.214], [7.474, 10.836, 8.769], [7.473, 0.804, 5.494], [10.37, 10.055, 7.237], [5.506, 2.882, 3.205], [7.8, 9.205, 3.039], [10.48, 7.327, 5.177], [8.138, 4.354, 0.829], [9.834, 7.201, 2.061], [2.064, 10.531, 5.454], [4.904, 5.532, 1.318], [8.421, 4.367, 4.148], [1.447, 5.665, 0.071], [2.596, 7.643, 3.574], [10.218, 8.926, 10.329], [2.175, 3.241, 8.444], [5.389, 0.001, 0.608]], "O": [[9.29, 3.058, 8.469], [1.243, 4.073, 1.42], [4.055, 1.902, 0.218], [6.065, 4.943, 3.112], [8.574, 8.584, 1.072], [5.194, 0.996, 2.418], [3.233, 9.551, 2.186], [10.398, 2.708, 3.604], [3.686, 0.8, 4.783], [0.741, 6.809, 3.293], [3.017, 2.88, 6.461], [6.397, 1.502, 10.051], [6.116, 3.734, 0.505], [4.614, 7.065, 3.712], [6.413, 1.377, 7.374], [7.042, 6.16, 0.933], [7.659, 2.988, 2.733], [1.992, 6.394, 5.553], [0.882, 9.432, 8.787], [10.365, 0.123, 1.875], [0.727, 4.084, 9.685], [3.782, 7.814, 7.642], [10.106, 5.238, 4.968], [8.585, 5.437, 7.508], [6.944, 4.903, 5.54], [3.805, 9.992, 10.35], [9.249, 2.477, 0.631], [9.499, 10.814, 9.625], [6.039, 10.073, 5.108], [8.736, 2.722, 5.658], [0.376, 0.773, 5.862], [3.963, 2.053, 8.658], [3.634, 10.647, 7.231], [1.626, 3.788, 4.672], [2.897, 6.67, 1.585], [9.198, 8.192, 6.577], [7.361, 7.146, 3.801], [9.608, 8.495, 3.673], [2.982, 5.14, 7.713], [1.08, 1.447, 8.502], [3.566, 9.029, 4.913], [5.939, 3.87, 8.539], [8.169, 0.336, 3.566], [9.385, 5.169, 2.334], [6.44, 6.639, 8.961], [9.296, 5.185, 10.119], [6.68, 9.766, 10.406], [1.172, 9.749, 3.589], [5.889, 2.32, 5.155], [4.945, 7.391, 0.07], [0.16, 6.347, 8.189], [3.917, 4.518, 10.28], [8.673, 0.182, 7.035], [5.905, 9.374, 2.256], [1.274, 9.378, 0.649], [6.006, 7.229, 6.162], [0.912, 8.823, 6.171], [1.434, 1.175, 0.316], [0.007, 7.114, 0.314], [4.308, 4.963, 5.169], [3.856, 3.817, 2.317], [0.511, 3.949, 7.08], [2.491, 7.098, 9.802], [6.543, 9.215, 7.723], [8.586, 8.044, 9.304], [2.106, 1.214, 2.741]], "Sn": [[7.044, 7.796, 10.674], [9.146, 1.65, 2.45], [2.585, 2.605, 1.361], [10.811, 2.693, 5.639], [7.665, 7.443, 7.575], [4.929, 9.025, 6.571], [3.183, 8.346, 0.427], [4.529, 1.568, 6.552], [4.673, 10.311, 3.584]], "W": [[2.728, 4.752, 5.877], [1.243, 10.634, 2.025], [5.256, 2.925, 9.955], [10.043, 4.856, 8.535], [6.012, 6.241, 4.5]]}}, "run_times": ["r²SCAN response to a field in our DFT code, 4 runs (99 to 102 atoms): 30 to 40 s each on one H100."]}